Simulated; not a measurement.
{"material": "amorphous SiO₂/largely crystalline HfO₂ with an oxide layer of 75% Sc and 25% Bi", "family": "dipole layers between amorphous silica and largely crystalline hafnia", "design": {"dopant": "Bi", "codopant": "Sc", "share": 75}, "added_cations_1e14_per_cm2": {"Bi": 1.81, "Sc": 5.44}, "method": "Learned potentials made this structure. NEP89 quenched the two films, and PET-MAD relaxed them, and then, with every mass set to 25 u, melted the middle of the stack at 5000 K, held it at 3200 K for 4.5 ps, cooled it to 1400 K in 9 ps and then to 100 K, and relaxed it. r²SCAN at 500 eV (PAW, Γ point, dipole correction) then relaxed it for up to 12 steps, towards 0.12 eV/Å. Atoms tagged 0 stayed where the potentials put them, and those tagged 2 moved as one body. The undoped stacks' and crystalline oxides' values were calculated beforehand in the DFT code, with the same PAW files. A threshold shift is the vacuum step of a blank, which is the same stack with a layer of HfO₂, less this stack's.", "check_against_measurements": "This method missed its check: for six elements, differences between mean shifts were 0.32 V off, where 0.25 was allowed and predicting no change gives 0.44. That supports a large change's direction, and not its size. The other quantities are unchecked. No measured shift was compared for Bi. Measured with Sc alone, in other stacks: −0.05 V for a whole film of its oxide, with fixed charge taken out (Adachi et al., ECS Transactions 11(4), 157, 2007).", "limits": "There is no silicon channel, gate metal or fixed charge, and the layer was put at the interface by hand. The potentials have no explicit long-range electrostatics. PET-MAD's energies favour large dipoles more than r²SCAN's do, so it probably exaggerates differences between layers. The slab's free faces can set its gap. The melt's height is fixed by an assumed volume for each oxide, which the added thickness mostly repeats.", "note": "This is one small glass. Its step scatters from glass to glass by 0.6 to 1.2 V, depending on the layer, so only the mean of many is a prediction. A state's shares are as the DFT code divides it among the atoms, and another division would give other shares.", "zero_of_the_shifts": "The blank only adds HfO₂ to HfO₂, which should shift nothing, yet its vacuum step lies 0.26 ± 0.05 V from that of the stack with no layer, for an unknown cause. So the zero of these shifts is unsure by about that much, and those from the blank were mostly more negative than the measured ones.", "threshold_shift_of_all_cells_V": {"mean": -0.292, "standard_error": 0.066, "cells": 126, "mean_from_the_stack_with_no_layer": -0.022}, "r2SCAN": {"vacuum_step_hafnia_less_silica_eV": -0.758, "slab_gap_eV": 3.911, "highest_filled_state_shares": {"O": 0.95, "Si": 0.0, "Hf": 0.04, "Sc": 0.0, "Bi": 0.01}, "lowest_empty_state_shares": {"O": 0.19, "Si": 0.02, "Hf": 0.0, "Sc": 0.79, "Bi": 0.0}, "threshold_shift_V": -0.867, "largest_force_left_eV_per_angstrom": 0.066, "dopants": {"Bi": {"effective_coordination_number": 4.31, "oxygen_bond_angstrom": 2.254, "share_of_its_oxygens_on_Si": 0.44, "share_of_its_oxygens_on_Hf": 0.67}, "Sc": {"effective_coordination_number": 4.28, "oxygen_bond_angstrom": 2.024, "share_of_its_oxygens_on_Si": 0.65, "share_of_its_oxygens_on_Hf": 0.46}}, "Si_O_Si_bridges": 38, "oxygens_on_one_Si": 21, "O_O_bonds": 0}, "structure_from_the_learned_potentials": {"cell_angstrom": [10.5, 10.5, 29.0], "elements": "O Si O O O O O O O O O O O Si Si Si O O Si Si O O O O Si Si O Si Si O Si O Si O O O O Si O Si Si O O O Si O O O O O Si O O O O O O O Si O Si O Si O O Si Si Si Si O O O O Hf O O O Hf O O O Hf O O Hf O O Hf Hf O O Hf O O O O Hf O O O O Hf Hf O Hf O Hf Hf O Hf O O O Hf O O Hf O O Hf O O O Hf Hf O Hf O O O O Hf Hf O O Hf O O O O O Hf O O Sc O O Bi O Sc O Sc O O O Sc O O O Sc O O Sc Bi", "tags": "10011000111011110011001000001110011011000111110101101001111000011100110012112122211122112221111112212122222121121222112122112111221221122111222111111111111111111111", "positions_angstrom": [[1.687, 4.943, 11.754], [8.002, 7.991, 6.096], [7.133, 3.147, 7.467], [8.139, 6.574, 9.681], [4.396, 4.647, 9.834], [8.863, 3.274, 5.559], [6.727, 7.056, 5.709], [1.797, 2.548, 8.546], [4.127, 5.461, 12.573], [5.33, 4.36, 15.508], [6.177, 0.84, 11.955], [3.029, 1.208, 6.632], [2.016, 8.798, 9.421], [8.224, 1.616, 14.055], [1.398, 8.722, 13.086], [5.805, 2.812, 15.902], [7.755, 9.486, 5.434], [6.931, 1.698, 5.21], [0.824, 4.842, 15.13], [2.042, 1.277, 13.419], [6.109, 5.636, 7.842], [7.339, 0.576, 7.57], [0.312, 3.204, 10.304], [2.779, 5.827, 8.448], [5.842, 5.8, 6.255], [6.678, 1.872, 8.337], [9.803, 2.257, 8.015], [6.895, 0.259, 6.012], [3.699, 8.846, 9.471], [5.917, 3.437, 11.856], [5.602, 4.979, 12.145], [10.271, 7.116, 8.227], [10.006, 3.238, 6.696], [0.655, 9.046, 11.666], [10.305, 4.532, 13.916], [5.298, 10.439, 6.014], [6.881, 2.975, 17.226], [6.869, 2.177, 11.491], [10.113, 4.796, 7.142], [2.876, 5.554, 6.848], [8.895, 7.682, 8.885], [7.163, 2.116, 9.878], [5.115, 1.511, 15.224], [0.196, 8.742, 14.163], [2.551, 5.674, 12.95], [2.223, 7.295, 13.031], [8.03, 8.326, 7.681], [8.791, 4.915, 11.527], [1.516, 6.285, 6.263], [6.708, 5.574, 13.15], [0.629, 9.4, 10.079], [4.183, 9.732, 8.18], [8.314, 2.315, 12.451], [0.881, 2.665, 6.047], [4.234, 6.1, 6.124], [9.622, 8.902, 9.706], [3.333, 1.735, 12.565], [4.075, 9.534, 10.863], [5.251, 5.924, 9.282], [3.01, 3.944, 6.654], [10.464, 6.344, 6.803], [6.355, 4.455, 5.44], [4.367, 0.51, 7.217], [6.216, 5.866, 10.803], [0.539, 0.522, 9.759], [7.909, 6.23, 11.266], [2.219, 2.569, 6.966], [7.271, 3.165, 5.854], [0.37, 2.026, 9.223], [4.573, 7.416, 9.36], [9.401, 7.14, 5.797], [5.075, 1.674, 8.12], [0.665, 6.328, 15.715], [9.172, 10.061, 23.362], [5.766, 8.454, 18.941], [7.05, 4.707, 19.557], [5.672, 8.598, 21.969], [8.949, 5.394, 19.732], [2.172, 0.82, 21.782], [2.173, 3.346, 21.97], [7.423, 0.854, 23.738], [5.728, 2.91, 19.045], [7.996, 0.064, 13.868], [2.318, 4.919, 14.398], [7.422, 7.479, 22.258], [3.921, 6.105, 23.73], [7.663, 7.197, 20.165], [8.792, 3.319, 16.473], [2.173, 10.063, 23.363], [3.924, 8.913, 23.79], [9.17, 0.815, 21.779], [5.748, 6.362, 19.53], [9.742, 8.95, 17.23], [3.84, 2.069, 20.122], [0.491, 2.133, 20.11], [2.05, 7.62, 18.183], [9.198, 1.204, 19.573], [3.923, 0.855, 23.733], [2.173, 8.596, 21.971], [3.854, 7.06, 20.133], [5.673, 6.072, 21.777], [2.263, 0.767, 19.695], [3.922, 2.23, 22.263], [9.172, 3.341, 21.974], [5.673, 4.814, 23.359], [7.419, 3.665, 23.788], [3.921, 7.481, 22.26], [9.528, 7.168, 16.294], [7.421, 8.913, 23.785], [5.912, 10.216, 19.811], [2.196, 4.878, 18.079], [0.424, 3.662, 23.788], [0.701, 1.901, 12.782], [5.673, 10.064, 23.362], [9.174, 8.592, 21.97], [0.42, 6.103, 23.738], [9.445, 8.578, 19.22], [9.2, 6.681, 18.213], [9.176, 6.064, 21.778], [3.828, 8.409, 18.063], [2.167, 6.069, 21.78], [3.923, 3.664, 23.788], [0.32, 7.438, 20.208], [1.94, 6.247, 19.599], [0.422, 7.476, 22.264], [8.176, 7.788, 14.979], [10.181, 3.609, 12.198], [9.488, 1.502, 17.583], [0.423, 8.912, 23.79], [7.422, 6.106, 23.73], [3.569, 9.659, 16.613], [2.172, 4.813, 23.362], [7.421, 2.228, 22.264], [0.198, 10.177, 19.492], [5.634, 0.912, 18.403], [0.423, 2.227, 22.262], [5.672, 3.347, 21.968], [9.247, 3.801, 18.405], [0.434, 3.782, 16.312], [7.37, 2.042, 20.14], [5.675, 0.821, 21.781], [9.173, 4.812, 23.362], [0.42, 0.852, 23.734], [4.48, 2.864, 17.227], [2.436, 4.47, 9.83], [2.373, 10.04, 13.294], [8.004, 9.988, 19.59], [0.343, 0.389, 16.365], [2.112, 1.446, 15.031], [3.618, 1.097, 16.444], [7.277, 2.705, 14.865], [3.97, 4.826, 17.236], [8.3, 5.306, 16.008], [3.658, 9.857, 19.573], [1.894, 1.471, 17.823], [8.785, 8.812, 13.438], [9.523, 1.865, 15.013], [8.158, 7.583, 12.054], [0.441, 4.86, 19.91], [4.428, 0.152, 12.4], [4.645, 4.63, 19.128], [4.886, 6.618, 17.502], [0.794, 3.489, 18.437], [6.497, 6.192, 15.194]]}, "structure_after_r2SCAN": {"cell_angstrom": [10.5, 10.5, 29.0], "elements": "O Si O O O O O O O O O O O Si Si Si O O Si Si O O O O Si Si O Si Si O Si O Si O O O O Si O Si Si O O O Si O O O O O Si O O O O O O O Si O Si O Si O O Si Si Si Si O O O O Hf O O O Hf O O O Hf O O Hf O O Hf Hf O O Hf O O O O Hf O O O O Hf Hf O Hf O Hf Hf O Hf O O O Hf O O Hf O O Hf O O O Hf Hf O Hf O O O O Hf Hf O O Hf O O O O O Hf O O Sc O O Bi O Sc O Sc O O O Sc O O O Sc O O Sc Bi", "tags": "10011000111011110011001000001110011011000111110101101001111000011100110012112122211122112221111112212122222121121222112122112111221221122111222111111111111111111111", "positions_angstrom": [[1.768, 5.003, 11.687], [8.002, 7.991, 6.096], [7.133, 3.147, 7.467], [8.163, 6.582, 9.695], [4.37, 4.673, 9.887], [8.863, 3.274, 5.559], [6.727, 7.056, 5.709], [1.797, 2.548, 8.546], [4.176, 5.586, 12.554], [5.304, 4.504, 15.195], [6.145, 0.853, 11.897], [3.029, 1.208, 6.632], [2.0, 8.827, 9.442], [8.17, 1.7, 13.916], [1.372, 8.744, 13.07], [5.715, 2.953, 15.639], [7.755, 9.486, 5.434], [6.931, 1.698, 5.21], [0.831, 4.926, 15.004], [1.996, 1.318, 13.264], [6.109, 5.636, 7.842], [7.339, 0.576, 7.57], [0.331, 3.262, 10.267], [2.779, 5.827, 8.448], [5.842, 5.8, 6.255], [6.678, 1.872, 8.337], [9.803, 2.257, 8.015], [6.895, 0.259, 6.012], [3.683, 8.857, 9.473], [5.848, 3.445, 11.786], [5.551, 5.006, 11.959], [10.271, 7.116, 8.227], [10.006, 3.238, 6.696], [0.566, 9.068, 11.674], [10.369, 4.666, 13.738], [5.298, 10.439, 6.014], [6.784, 3.126, 16.977], [6.813, 2.199, 11.432], [10.113, 4.796, 7.142], [2.876, 5.554, 6.848], [8.895, 7.682, 8.885], [7.167, 2.137, 9.848], [5.046, 1.628, 14.96], [0.16, 8.717, 14.15], [2.586, 5.736, 12.894], [2.225, 7.346, 12.988], [8.03, 8.326, 7.681], [8.794, 4.932, 11.453], [1.516, 6.285, 6.263], [6.778, 5.631, 12.857], [0.605, 9.427, 10.076], [4.183, 9.732, 8.18], [8.27, 2.348, 12.317], [0.881, 2.665, 6.047], [4.234, 6.1, 6.124], [9.617, 8.937, 9.663], [3.254, 1.733, 12.338], [4.081, 9.5, 10.881], [5.198, 5.943, 9.236], [3.01, 3.944, 6.654], [10.464, 6.344, 6.803], [6.355, 4.455, 5.44], [4.367, 0.51, 7.217], [6.184, 5.901, 10.662], [0.54, 0.553, 9.777], [7.84, 6.231, 11.296], [2.219, 2.569, 6.966], [7.271, 3.165, 5.854], [0.37, 2.046, 9.225], [4.533, 7.433, 9.309], [9.401, 7.14, 5.797], [5.075, 1.674, 8.12], [0.677, 6.399, 15.592], [9.063, 10.204, 23.068], [5.677, 8.613, 18.664], [6.966, 4.866, 19.294], [5.563, 8.74, 21.675], [8.862, 5.565, 19.439], [2.063, 0.963, 21.488], [2.064, 3.488, 21.677], [7.314, 0.997, 23.444], [5.605, 3.07, 18.765], [7.999, 0.14, 13.789], [2.366, 4.982, 14.348], [7.312, 7.622, 21.965], [3.812, 6.248, 23.436], [7.589, 7.364, 19.862], [8.703, 3.472, 16.25], [2.064, 10.205, 23.07], [3.814, 9.056, 23.496], [9.061, 0.958, 21.485], [5.661, 6.512, 19.235], [9.71, 9.134, 16.986], [3.732, 2.207, 19.824], [0.391, 2.275, 19.835], [1.966, 7.762, 17.883], [9.085, 1.344, 19.301], [3.814, 0.998, 23.44], [2.064, 8.738, 21.678], [3.761, 7.198, 19.828], [5.564, 6.214, 21.483], [2.136, 0.858, 19.433], [3.813, 2.373, 21.969], [9.063, 3.483, 21.68], [5.563, 4.957, 23.065], [7.31, 3.808, 23.495], [3.812, 7.624, 21.967], [9.563, 7.383, 16.016], [7.312, 9.056, 23.492], [5.8, 10.395, 19.495], [2.146, 4.992, 17.841], [0.314, 3.805, 23.495], [0.621, 1.858, 12.636], [5.564, 10.206, 23.068], [9.065, 8.735, 21.677], [0.31, 6.246, 23.445], [9.325, 8.718, 18.948], [9.108, 6.849, 17.896], [9.067, 6.207, 21.484], [3.756, 8.531, 17.758], [2.058, 6.212, 21.486], [3.814, 3.807, 23.494], [0.206, 7.575, 19.91], [1.851, 6.398, 19.304], [0.313, 7.618, 21.97], [8.131, 7.927, 14.756], [10.104, 3.607, 12.136], [9.404, 1.642, 17.322], [0.314, 9.054, 23.496], [7.313, 6.249, 23.436], [3.553, 9.728, 16.263], [2.063, 4.956, 23.068], [7.312, 2.37, 21.97], [0.088, 10.329, 19.251], [5.44, 1.038, 18.042], [0.314, 2.37, 21.969], [5.563, 3.49, 21.674], [9.156, 3.939, 18.168], [0.376, 3.851, 16.128], [7.218, 2.148, 19.833], [5.566, 0.964, 21.488], [9.063, 4.955, 23.068], [0.311, 0.995, 23.44], [4.392, 3.041, 16.914], [2.4, 4.458, 9.829], [2.313, 10.081, 13.246], [7.887, 10.147, 19.268], [0.304, 0.566, 16.13], [2.117, 1.592, 14.851], [3.633, 1.18, 16.28], [7.2, 2.799, 14.653], [3.874, 4.996, 16.889], [8.274, 5.444, 15.717], [3.548, 9.99, 19.256], [1.822, 1.556, 17.558], [8.806, 8.932, 13.225], [9.491, 2.074, 14.776], [8.106, 7.661, 11.959], [0.346, 5.024, 19.633], [4.404, 0.183, 12.392], [4.58, 4.8, 18.786], [4.831, 6.769, 17.173], [0.717, 3.629, 18.217], [6.5, 6.335, 14.928]]}, "run_times": ["melt and quench of 2 cells with the learned potential PET-MAD, 64 runs (164 atoms): 3,296 to 5,388 s each on 4 vCPUs (AMD EPYC).", "r²SCAN relaxation, 126 runs (164 atoms): 92 to 1,962 s each on 16 vCPUs (AMD EPYC, Intel Xeon).", "HSE06 single point, 4 runs (164 atoms): 405 to 858 s each on 16 vCPUs (AMD EPYC, Intel Xeon)."]}